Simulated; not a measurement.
{"material": "amorphous Be₀.₈Al₀.₂O₁.₁ on Si", "family": "amorphous insulators on silicon, germanium and other cubic channels", "design": {"channel": "Si", "host": "Be", "guest": "Al", "share": 0.2, "nitrogen": 0}, "what": "one cell of amorphous Be₀.₈Al₀.₂O₁.₁", "formula": "Al14Be56O77", "method": "Quenched from the melt with the learned potential PET-MAD, which also gave the vibrations, and relaxed with its cell in r²SCAN (our DFT code). The gap with vibrations is from one snapshot, so its difference from the gap at rest is noisy. A gap is at Γ. It passes over one filled level for every 20 anions, and up to as many empty ones that are spread over fewer than ten atoms. The optical permittivity is from r²SCAN in VASP.", "check_against_measurements": {"summary": "This method failed its check, against internal photoemission from one group on 12 channels and photoemission from seven groups on silicon. Between channels, a change in the insulator's conduction edge over the channel's valence edge was 0.68 eV off (root mean square), where 0.5 was allowed and predicting no change gives 0.70. A change of insulator was 0.69 eV off for electrons, against 0.64, and 0.87 for holes, against 0.92. Without silica, both were about twice as far off as predicting no change. Against internal photoemission, the conduction edges of insulators other than silica lay 0.5 eV too low on silicon, on average, and 0.5 eV too high on germanium. Barriers for holes were 0.7 eV too high on average, and Al₂O₃'s and HfO₂'s on silicon 0.9 to 2.3 eV too high. Nine of the alloy channels weren't compared, SiGe among them. The channel's gap, which the barrier for electrons subtracts, is unchecked, as are the density, the permittivity and the bonds.", "properties": {}}, "caveats": ["By our own rule, a cell is partly crystallised if its cations' strongest Bragg peak is over half a perfect crystal's. Glassy ones have 0.15 to 0.4 of it, and some lie between.", "The hybrid's gaps of these glasses can miss those of real films by about 2 eV either way. Silica's is 9.9 eV against a measured 8.9 (Afanas'ev and Stesmans, 2000)."], "quench_ps": 14.4, "partly_crystallised": false, "density_g_cm3": 2.424, "optical_permittivity_zz": 2.581, "gap_ev": {"r2scan": 5.129, "hse06": 6.263, "dielectric_dependent_pbe0": 8.369, "dielectric_dependent_pbe0_with_vibrations": 7.999}, "cations": {"Al": {"anions_around": 4.214, "median_bond_angstrom": 1.778}, "Be": {"anions_around": 3.339, "median_bond_angstrom": 1.577}}, "largest_force_left_ev_angstrom": 0.043, "structure_from_learned_potential": {"lattice_angstrom": [[11.319, 0.0, 0.0], [0.0, 11.319, 0.0], [0.0, 0.0, 11.319]], "sites_fractional": [["O", 0.5179, 0.3858, 0.6065], ["Be", 0.4183, 0.3325, 0.5283], ["Al", 0.9122, 0.685, 0.336], ["Be", 0.9717, 0.5776, 0.8703], ["Al", 0.1619, 0.8635, 0.7354], ["Al", 0.5831, 0.7026, 0.6154], ["O", 0.5701, 0.7548, 0.1164], ["O", 0.3638, 0.1875, 0.9963], ["Be", 0.9687, 0.4233, 0.0495], ["O", 0.8358, 0.5569, 0.3006], ["O", 0.1568, 0.2523, 0.9152], ["O", 0.2063, 0.4082, 0.7488], ["Al", 0.4053, 0.1468, 0.8465], ["Be", 0.7269, 0.5182, 0.9897], ["O", 0.512, 0.1645, 0.2018], ["Be", 0.6599, 0.1216, 0.1998], ["O", 0.4261, 0.5856, 0.1176], ["O", 0.2776, 0.1166, 0.238], ["O", 0.4414, 0.9569, 0.1198], ["O", 0.298, 0.3899, 0.5144], ["Al", 0.6227, 0.3219, 0.514], ["O", 0.9395, 0.1833, 0.2572], ["O", 0.7994, 0.7926, 0.0705], ["Be", 0.2935, 0.6081, 0.2221], ["Be", 0.9908, 0.1891, 0.6521], ["Be", 0.5546, 0.6209, 0.186], ["Be", 0.6904, 0.909, 0.7565], ["O", 0.9817, 0.5, 0.7591], ["Be", 0.9831, 0.7555, 0.5773], ["Be", 0.8336, 0.2315, 0.3279], ["O", 0.8558, 0.5095, 0.0569], ["Be", 0.2076, 0.4304, 0.6066], ["O", 0.4362, 0.011, 0.3592], ["O", 0.674, 0.6413, 0.9352], ["O", 0.0475, 0.4065, 0.1698], ["O", 0.4329, 0.984, 0.5959], ["Be", 0.8119, 0.4623, 0.4107], ["Be", 0.5549, 0.8927, 0.17], ["O", 0.5393, 0.6071, 0.3216], ["O", 0.3463, 0.5929, 0.7167], ["O", 0.7673, 0.1974, 0.8144], ["Al", 0.1958, 0.032, 0.1361], ["Be", 0.4113, 0.0637, 0.236], ["O", 0.6228, 0.789, 0.7427], ["Be", 0.3669, 0.9414, 0.7094], ["Be", 0.085, 0.6927, 0.1288], ["Be", 0.805, 0.642, 0.5718], ["O", 0.4953, 0.2572, 0.4388], ["O", 0.8894, 0.3479, 0.3769], ["Be", 0.1244, 0.0624, 0.7577], ["O", 0.0871, 0.8338, 0.6048], ["O", 0.2267, 0.9484, 0.004], ["O", 0.6284, 0.027, 0.7285], ["Be", 0.6961, 0.1181, 0.46], ["Al", 0.7963, 0.8887, 0.196], ["Be", 0.6352, 0.6661, 0.8105], ["O", 0.2333, 0.0035, 0.7038], ["Be", 0.194, 0.5262, 0.0021], ["Al", 0.3787, 0.9225, 0.9799], ["Be", 0.2325, 0.1678, 0.3668], ["O", 0.9149, 0.6985, 0.8827], ["O", 0.1574, 0.2864, 0.3563], ["O", 0.25, 0.4919, 0.2931], ["O", 0.327, 0.7308, 0.2838], ["O", 0.5489, 0.2024, 0.8806], ["Be", 0.6862, 0.776, 0.3965], ["O", 0.999, 0.6804, 0.4641], ["O", 0.7994, 0.7968, 0.324], ["Be", 0.9177, 0.9881, 0.757], ["Be", 0.1338, 0.8545, 0.9592], ["Be", 0.9139, 0.7681, 0.9982], ["Be", 0.0357, 0.8623, 0.1901], ["Be", 0.6482, 0.1373, 0.8046], ["Al", 0.312, 0.6965, 0.8357], ["Be", 0.3811, 0.4757, 0.0349], ["O", 0.6928, 0.401, 0.9241], ["O", 0.8209, 0.8989, 0.7944], ["O", 0.318, 0.8046, 0.707], ["Be", 0.9714, 0.0864, 0.175], ["Be", 0.3485, 0.0018, 0.4727], ["Be", 0.794, 0.5306, 0.1759], ["Be", 0.5484, 0.9552, 0.3996], ["Be", 0.0473, 0.2175, 0.994], ["O", 0.3038, 0.5536, 0.9224], ["Be", 0.2037, 0.2657, 0.7776], ["Be", 0.5632, 0.013, 0.6075], ["O", 0.1697, 0.7664, 0.86], ["O", 0.1186, 0.1839, 0.6933], ["O", 0.6573, 0.5311, 0.1368], ["Al", 0.9515, 0.4439, 0.6171], ["O", 0.265, 0.885, 0.4418], ["O", 0.8429, 0.5182, 0.5396], ["O", 0.3259, 0.2071, 0.7312], ["O", 0.8792, 0.7222, 0.6537], ["O", 0.9325, 0.9581, 0.1915], ["O", 0.9051, 0.0861, 0.6658], ["Be", 0.2532, 0.1301, 0.6275], ["O", 0.4969, 0.3768, 0.0341], ["O", 0.2226, 0.6704, 0.5259], ["Be", 0.5559, 0.3755, 0.902], ["O", 0.5279, 0.3865, 0.2583], ["Be", 0.5225, 0.4717, 0.7079], ["Be", 0.5662, 0.4274, 0.1395], ["O", 0.9292, 0.2914, 0.9937], ["Be", 0.684, 0.7315, 0.0349], ["O", 0.6844, 0.2009, 0.0719], ["Be", 0.3361, 0.483, 0.8007], ["O", 0.2607, 0.4028, 0.0677], ["O", 0.091, 0.4753, 0.5477], ["O", 0.0674, 0.5002, 0.9477], ["Be", 0.1915, 0.8038, 0.5169], ["O", 0.6054, 0.5794, 0.709], ["O", 0.452, 0.7041, 0.5354], ["O", 0.0412, 0.8021, 0.0464], ["O", 0.5649, 0.8281, 0.3516], ["O", 0.0168, 0.7295, 0.2368], ["Al", 0.0183, 0.3146, 0.2917], ["Be", 0.2369, 0.3973, 0.39], ["O", 0.1849, 0.6045, 0.1199], ["Al", 0.4505, 0.7209, 0.3808], ["O", 0.698, 0.7074, 0.5122], ["O", 0.6676, 0.9748, 0.1873], ["Be", 0.4537, 0.7033, 0.0516], ["O", 0.4125, 0.9913, 0.8449], ["Al", 0.7771, 0.2701, 0.9535], ["O", 0.6758, 0.431, 0.4217], ["O", 0.0721, 0.1163, 0.0863], ["O", 0.9162, 0.298, 0.6423], ["O", 0.7155, 0.1649, 0.3292], ["Al", 0.5198, 0.2155, 0.0478], ["O", 0.637, 0.002, 0.4906], ["Be", 0.5116, 0.262, 0.3041], ["O", 0.7143, 0.2089, 0.564], ["O", 0.1612, 0.9083, 0.2263], ["Be", 0.8118, 0.1991, 0.6734], ["Be", 0.2603, 0.279, 0.0039], ["Be", 0.2514, 0.8466, 0.3122], ["Be", 0.3338, 0.6832, 0.6116], ["Be", 0.0917, 0.4469, 0.8198], ["Be", 0.1103, 0.6023, 0.5009], ["O", 0.2672, 0.1201, 0.4899], ["O", 0.4621, 0.4259, 0.8197], ["O", 0.0473, 0.9643, 0.8104], ["Be", 0.1781, 0.4562, 0.1787], ["Be", 0.5803, 0.4797, 0.3428], ["O", 0.4012, 0.7693, 0.9486], ["Be", 0.8681, 0.7713, 0.7784]]}, "structure_after_r2scan": {"lattice_angstrom": [[11.375, 0.133, -0.2], [0.133, 11.402, 0.075], [-0.2, 0.075, 11.173]], "sites_fractional": [["O", 0.5264, 0.3886, 0.6032], ["Be", 0.4236, 0.3347, 0.5287], ["Al", 0.9137, 0.6845, 0.3251], ["Be", 0.9725, 0.5753, 0.8697], ["Al", 0.1667, 0.8628, 0.7276], ["Al", 0.5866, 0.7043, 0.6129], ["O", 0.5753, 0.7529, 0.118], ["O", 0.3655, 0.1897, 0.9971], ["Be", 0.9687, 0.4223, 0.049], ["O", 0.8431, 0.5537, 0.3012], ["O", 0.1551, 0.259, 0.9192], ["O", 0.2082, 0.406, 0.753], ["Al", 0.4067, 0.1392, 0.8517], ["Be", 0.7258, 0.5156, 0.9942], ["O", 0.5126, 0.1661, 0.2036], ["Be", 0.6616, 0.1204, 0.2052], ["O", 0.4521, 0.5736, 0.1045], ["O", 0.2753, 0.117, 0.2335], ["O", 0.4365, 0.9516, 0.1282], ["O", 0.3002, 0.3898, 0.5215], ["Al", 0.6262, 0.3187, 0.5116], ["O", 0.9433, 0.181, 0.2617], ["O", 0.7953, 0.8022, 0.0603], ["Be", 0.2572, 0.6167, 0.2389], ["Be", 0.9895, 0.192, 0.659], ["Be", 0.57, 0.6225, 0.1867], ["Be", 0.6991, 0.9067, 0.7594], ["O", 0.9866, 0.4991, 0.7588], ["Be", 0.9846, 0.7601, 0.5686], ["Be", 0.8377, 0.2266, 0.3332], ["O", 0.8563, 0.5068, 0.058], ["Be", 0.21, 0.4315, 0.6116], ["O", 0.4343, 0.0142, 0.3625], ["O", 0.67, 0.6392, 0.9402], ["O", 0.0493, 0.3986, 0.1699], ["O", 0.4349, 0.9807, 0.5994], ["Be", 0.8143, 0.4603, 0.4104], ["Be", 0.5529, 0.8882, 0.184], ["O", 0.5465, 0.6098, 0.3223], ["O", 0.3373, 0.5931, 0.7162], ["O", 0.7649, 0.1962, 0.8193], ["Al", 0.1928, 0.0312, 0.1317], ["Be", 0.4107, 0.0639, 0.2344], ["O", 0.6357, 0.7874, 0.741], ["Be", 0.3692, 0.9382, 0.7119], ["Be", 0.0826, 0.7067, 0.1137], ["Be", 0.8088, 0.6451, 0.5657], ["O", 0.4957, 0.2584, 0.4379], ["O", 0.8926, 0.344, 0.381], ["Be", 0.1275, 0.0614, 0.7582], ["O", 0.086, 0.8394, 0.5962], ["O", 0.2246, 0.9515, 0.9993], ["O", 0.6325, 0.0224, 0.7332], ["Be", 0.6991, 0.1117, 0.4657], ["Al", 0.7932, 0.8922, 0.1904], ["Be", 0.6393, 0.6653, 0.8111], ["O", 0.2326, 0.0024, 0.7004], ["Be", 0.1925, 0.531, 0.0101], ["Al", 0.3749, 0.9163, 0.9849], ["Be", 0.2359, 0.1677, 0.3633], ["O", 0.9101, 0.6931, 0.8811], ["O", 0.1627, 0.2888, 0.3534], ["O", 0.2333, 0.4965, 0.301], ["O", 0.3205, 0.7289, 0.286], ["O", 0.5502, 0.186, 0.8864], ["Be", 0.6845, 0.7737, 0.3878], ["O", 0.9997, 0.6823, 0.4576], ["O", 0.7957, 0.7928, 0.3156], ["Be", 0.9236, 0.9876, 0.7646], ["Be", 0.121, 0.8725, 0.9401], ["Be", 0.9071, 0.778, 0.9872], ["Be", 0.0295, 0.8681, 0.1809], ["Be", 0.6496, 0.1316, 0.8102], ["Al", 0.3072, 0.6942, 0.8369], ["Be", 0.3793, 0.4757, 0.0327], ["O", 0.6904, 0.4021, 0.9248], ["O", 0.8314, 0.8971, 0.798], ["O", 0.3192, 0.8038, 0.7055], ["Be", 0.9686, 0.0875, 0.1738], ["Be", 0.3486, 0.0016, 0.474], ["Be", 0.7975, 0.5213, 0.1779], ["Be", 0.5468, 0.9556, 0.4011], ["Be", 0.0452, 0.2203, 0.993], ["O", 0.3005, 0.5487, 0.9244], ["Be", 0.2054, 0.2642, 0.7804], ["Be", 0.5645, 0.0087, 0.611], ["O", 0.1677, 0.7681, 0.8554], ["O", 0.1186, 0.1847, 0.6965], ["O", 0.6627, 0.5229, 0.1435], ["Al", 0.9542, 0.4429, 0.6167], ["O", 0.2639, 0.888, 0.4401], ["O", 0.8438, 0.5202, 0.5388], ["O", 0.3248, 0.203, 0.7345], ["O", 0.8841, 0.7268, 0.6456], ["O", 0.926, 0.9623, 0.189], ["O", 0.9092, 0.0889, 0.6764], ["Be", 0.2538, 0.1294, 0.6277], ["O", 0.4949, 0.3742, 0.0308], ["O", 0.2206, 0.6732, 0.5212], ["Be", 0.5552, 0.3887, 0.9066], ["O", 0.5131, 0.3934, 0.2581], ["Be", 0.5265, 0.4728, 0.7055], ["Be", 0.544, 0.4469, 0.1377], ["O", 0.928, 0.2944, 0.9911], ["Be", 0.684, 0.7345, 0.0334], ["O", 0.6888, 0.2013, 0.0784], ["Be", 0.3345, 0.4824, 0.7999], ["O", 0.2635, 0.4026, 0.0785], ["O", 0.0926, 0.4756, 0.5466], ["O", 0.0678, 0.4998, 0.953], ["Be", 0.1897, 0.8065, 0.5105], ["O", 0.6036, 0.5816, 0.7098], ["O", 0.4519, 0.7054, 0.5335], ["O", 0.0336, 0.8178, 0.0332], ["O", 0.5602, 0.8309, 0.342], ["O", 0.0106, 0.733, 0.2226], ["Al", 0.0173, 0.3115, 0.2948], ["Be", 0.2312, 0.3995, 0.3995], ["O", 0.1864, 0.6226, 0.1144], ["Al", 0.4515, 0.7194, 0.3764], ["O", 0.6965, 0.7085, 0.5081], ["O", 0.6629, 0.9756, 0.1897], ["Be", 0.4648, 0.695, 0.0462], ["O", 0.4117, 0.9847, 0.8494], ["Al", 0.7747, 0.2701, 0.9587], ["O", 0.6801, 0.4238, 0.416], ["O", 0.0653, 0.1144, 0.0826], ["O", 0.9137, 0.3003, 0.6472], ["O", 0.7229, 0.1585, 0.3357], ["Al", 0.5241, 0.2164, 0.0482], ["O", 0.6374, 0.9973, 0.4943], ["Be", 0.5049, 0.2672, 0.3008], ["O", 0.7146, 0.2035, 0.569], ["O", 0.156, 0.9091, 0.2218], ["Be", 0.8114, 0.1997, 0.6811], ["Be", 0.2622, 0.2799, 0.009], ["Be", 0.2488, 0.8496, 0.3099], ["Be", 0.3337, 0.6842, 0.6094], ["Be", 0.0951, 0.4429, 0.8265], ["Be", 0.1104, 0.6032, 0.4983], ["O", 0.2671, 0.12, 0.49], ["O", 0.4629, 0.4281, 0.8145], ["O", 0.056, 0.9625, 0.8175], ["Be", 0.1816, 0.4293, 0.189], ["Be", 0.58, 0.4782, 0.3404], ["O", 0.3984, 0.7647, 0.9502], ["Be", 0.8717, 0.769, 0.7723]]}, "run_times": ["r²SCAN and HSE06 on the channel's crystal in our DFT code (8 atoms): 26 s on 16 vCPUs (Intel Xeon).", "melt, quench and vibrations of the glass with PET-MAD, 6 runs (147 atoms): 2,526 to 6,368 s each on 4 vCPUs (AMD EPYC).", "r²SCAN relaxation of the glass in our DFT code, 6 runs (147 atoms): 114 to 233 s each on 16 vCPUs (AMD EPYC).", "levels of the glass in our DFT code, once with HSE06 and twice with dielectric-dependent PBE0, 6 runs (147 atoms): 139 to 283 s each on 16 vCPUs (AMD EPYC, Intel Xeon).", "melt and quench of the insulator on the channel with PET-MAD, 10 runs (272 atoms): 1,223 to 3,339 s each on 16 vCPUs (AMD EPYC, Intel Xeon).", "r²SCAN relaxation of the stack in our DFT code, 10 runs (272 atoms): 116 to 390 s each on 16 vCPUs (AMD EPYC, Intel Xeon)."]}